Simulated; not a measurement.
{"material": "amorphous SiO₂/largely crystalline HfO₂ with an oxide layer of 75% Pm and 25% Ce", "family": "dipole layers between amorphous silica and largely crystalline hafnia", "design": {"dopant": "Ce", "codopant": "Pm", "share": 75}, "added_cations_1e14_per_cm2": {"Ce": 1.81, "Pm": 5.44}, "method": "Learned potentials made this structure. NEP89 quenched the two films, and PET-MAD relaxed them, and then, with every mass set to 25 u, melted the middle of the stack at 5000 K, held it at 3200 K for 4.5 ps, cooled it to 1400 K in 9 ps and then to 100 K, and relaxed it. r²SCAN in our DFT code at 500 eV (PAW, Γ point, dipole correction) then relaxed it for up to 12 steps, towards 0.12 eV/Å. Atoms tagged 0 stayed where the potentials put them, and those tagged 2 moved as one body. The undoped stacks' and crystalline oxides' values were calculated beforehand in our DFT code, with the same PAW files. A threshold shift is the vacuum step of a blank, which is the same stack with a layer of HfO₂, less this stack's. The learned potential is poor for open 4f shells, so it melted La in place of Pm, and only the DFT relaxation tells the two apart. There Pm is trivalent, with its 4f electrons held in the core, so their levels are left out of the gap.", "check_against_measurements": "This method missed its check: for six elements, differences between mean shifts were 0.32 V off, where 0.25 was allowed and predicting no change gives 0.44. That supports a large change's direction, and not its size. The other quantities are unchecked. No measured shift was compared for Ce. No measured shift was compared for Pm.", "limits": "There is no silicon channel, gate metal or fixed charge, and the layer was put at the interface by hand. The potentials have no explicit long-range electrostatics. PET-MAD's energies favour large dipoles more than r²SCAN's do, so it probably exaggerates differences between layers. The slab's free faces can set its gap. The melt's height is fixed by an assumed volume for each oxide, which the added thickness mostly repeats.", "note": "This is one small glass. Its step scatters from glass to glass by 0.6 to 1.2 V, depending on the layer, so only the mean of many is a prediction. A state's shares are as our DFT code divides it among the atoms, and another division would give other shares.", "caution": "Some of these results are doubtful; see the notes after them.", "zero_of_the_shifts": "The blank only adds HfO₂ to HfO₂, which should shift nothing, yet its vacuum step lies 0.26 ± 0.05 V from that of the stack with no layer, for an unknown cause. So the zero of these shifts is unsure by about that much, and those from the blank were mostly more negative than the measured ones.", "threshold_shift_of_all_cells_V": {"mean": -0.546, "standard_error": 0.064, "cells": 127, "mean_from_the_stack_with_no_layer": -0.279}, "r2SCAN": {"vacuum_step_hafnia_less_silica_eV": -0.686, "slab_gap_eV": 1.803, "highest_filled_state_shares": {"O": 0.95, "Si": 0.0, "Hf": 0.04, "Pm": 0.0, "Ce": 0.0}, "lowest_empty_state_shares": {"O": 0.04, "Si": 0.0, "Hf": 0.0, "Pm": 0.0, "Ce": 0.95}, "threshold_shift_V": -0.729, "largest_force_left_eV_per_angstrom": 0.275, "dopants": {"Ce": {"effective_coordination_number": 4.88, "oxygen_bond_angstrom": 2.207, "share_of_its_oxygens_on_Si": 0.89, "share_of_its_oxygens_on_Hf": 0.0}, "Pm": {"effective_coordination_number": 4.93, "oxygen_bond_angstrom": 2.318, "share_of_its_oxygens_on_Si": 0.57, "share_of_its_oxygens_on_Hf": 0.57}}, "Si_O_Si_bridges": 38, "oxygens_on_one_Si": 21, "O_O_bonds": 0}, "structure_from_the_learned_potentials": {"cell_angstrom": [10.5, 10.5, 29.0], "elements": "O O O O O Si Si O Si Si Si O Si Si O O O Si O Si Si O O Si Si Si O O O O O Si O O O O O O O O Si O O O Si O O O O O O O O Si O O O Si Si O Si Si Si O Si O Si O O O O O Hf O O O Hf O Hf O O O O O O O Hf O O O Hf Hf O O O O Hf O O O O O O Hf Hf O Hf O Hf O O Hf O O Hf Hf O O Hf O Hf O Hf O Hf O Hf O O Hf O Hf O O Hf O O O O O O O Hf Hf O Pm O Pm Pm Pm O Pm Pm Ce O O O O O Ce O O O O O", "tags": "101011000000111100101101001100010011001110100001010111001011010010110110211222221212112212212221212111111112222111222112211211122212121221211211111111111111111111111", "positions_angstrom": [[9.433, 7.672, 10.13], [6.463, 9.793, 5.09], [9.722, 7.448, 12.994], [7.145, 3.904, 5.471], [5.74, 1.209, 13.794], [9.278, 0.892, 8.82], [5.062, 9.721, 5.928], [4.737, 3.018, 6.014], [2.286, 0.317, 6.008], [1.471, 7.931, 7.277], [6.609, 5.971, 8.364], [3.157, 4.156, 7.744], [2.102, 5.395, 11.906], [0.644, 8.12, 12.662], [1.27, 8.175, 8.882], [3.492, 0.357, 13.24], [5.326, 6.929, 7.989], [5.747, 4.28, 6.206], [3.507, 5.101, 12.67], [3.699, 2.698, 7.204], [0.108, 8.734, 9.909], [8.105, 9.457, 15.765], [3.79, 0.089, 5.372], [4.933, 0.612, 12.49], [8.681, 3.822, 6.039], [6.807, 9.943, 8.358], [9.962, 10.161, 9.568], [2.362, 5.32, 10.236], [4.597, 8.189, 5.819], [6.177, 4.528, 7.757], [0.676, 4.201, 8.383], [3.783, 1.6, 9.836], [8.748, 3.639, 7.659], [8.982, 10.395, 5.151], [3.551, 5.551, 15.361], [6.633, 6.139, 9.945], [1.889, 9.407, 6.72], [8.011, 6.479, 7.643], [9.677, 2.27, 9.62], [7.65, 0.789, 8.785], [2.168, 4.137, 9.092], [4.516, 2.015, 8.423], [2.041, 0.699, 15.344], [9.978, 0.842, 7.368], [9.97, 1.032, 5.752], [5.452, 10.163, 7.468], [8.366, 7.775, 5.328], [2.515, 2.721, 9.924], [2.732, 6.909, 7.025], [0.881, 9.0, 11.311], [0.962, 0.732, 5.144], [7.212, 6.912, 13.651], [3.301, 0.071, 9.794], [3.976, 4.517, 14.147], [9.45, 2.54, 5.392], [2.49, 1.681, 6.882], [9.211, 1.483, 15.924], [7.912, 9.303, 5.669], [7.073, 5.276, 13.965], [6.449, 9.02, 9.596], [9.066, 6.73, 6.383], [1.398, 9.723, 15.261], [4.341, 6.862, 6.68], [4.889, 5.607, 5.774], [9.113, 10.46, 16.428], [9.337, 5.275, 5.701], [9.695, 3.795, 8.954], [7.177, 5.582, 15.692], [0.046, 7.358, 6.713], [1.006, 4.267, 12.285], [9.238, 4.723, 10.17], [7.828, 9.237, 7.303], [9.593, 9.341, 22.37], [6.671, 7.844, 17.896], [6.903, 5.784, 19.582], [0.206, 0.591, 22.09], [6.925, 7.59, 23.46], [5.773, 2.341, 23.9], [4.334, 2.339, 22.38], [2.965, 9.332, 23.842], [9.293, 4.366, 18.137], [0.521, 5.841, 23.906], [8.319, 4.092, 14.178], [5.774, 5.844, 23.9], [2.405, 8.536, 15.618], [9.3, 2.291, 20.037], [6.926, 4.091, 23.466], [2.964, 5.835, 23.854], [5.618, 4.439, 14.092], [0.207, 4.089, 22.093], [9.59, 2.341, 22.372], [2.864, 7.532, 19.764], [2.928, 0.589, 21.895], [5.454, 4.089, 22.084], [2.965, 2.331, 23.859], [0.869, 9.304, 13.784], [9.592, 5.841, 22.368], [3.732, 2.33, 20.194], [0.522, 2.338, 23.91], [6.857, 3.543, 17.876], [9.351, 5.846, 20.245], [9.159, 0.138, 18.076], [9.372, 9.364, 20.262], [5.254, 2.31, 18.505], [0.131, 5.849, 18.6], [1.636, 9.199, 20.192], [2.39, 6.816, 16.47], [5.455, 7.587, 22.074], [4.336, 5.837, 22.379], [2.931, 7.577, 21.894], [8.212, 2.344, 23.838], [4.196, 0.846, 15.256], [7.406, 5.011, 12.231], [4.115, 5.898, 20.275], [1.674, 7.586, 23.479], [1.672, 4.086, 23.486], [8.181, 4.091, 21.881], [6.833, 9.375, 19.894], [7.865, 7.586, 19.665], [8.181, 0.595, 21.88], [6.922, 0.591, 23.463], [1.447, 4.107, 18.41], [2.835, 0.382, 19.823], [8.212, 9.341, 23.83], [2.922, 4.31, 19.793], [1.229, 0.644, 18.667], [7.878, 0.62, 19.76], [2.929, 4.078, 21.902], [0.522, 9.338, 23.907], [4.338, 9.337, 22.372], [6.666, 2.315, 20.07], [1.674, 0.587, 23.481], [1.591, 5.936, 20.056], [0.209, 7.591, 22.085], [7.958, 4.038, 19.668], [5.774, 9.341, 23.893], [8.213, 5.845, 23.832], [3.83, 7.268, 17.888], [8.183, 7.589, 21.878], [1.41, 7.671, 18.221], [9.36, 7.607, 18.246], [5.452, 0.591, 22.078], [0.21, 9.288, 18.768], [5.479, 9.489, 18.117], [4.041, 0.61, 18.281], [0.051, 2.442, 17.81], [4.21, 4.05, 18.307], [8.798, 7.284, 15.587], [4.317, 8.642, 10.22], [5.682, 5.729, 17.527], [4.168, 9.241, 20.032], [7.16, 2.664, 15.624], [1.814, 1.932, 12.883], [7.901, 7.009, 11.453], [10.047, 1.938, 12.794], [6.622, 0.673, 18.069], [4.612, 1.745, 11.268], [3.306, 3.046, 14.275], [0.131, 9.661, 16.344], [9.209, 3.622, 12.157], [4.94, 9.822, 16.184], [0.516, 6.108, 16.45], [1.753, 6.917, 12.414], [5.37, 9.702, 11.87], [5.032, 2.247, 16.37]]}, "structure_after_r2SCAN": {"cell_angstrom": [10.5, 10.5, 29.0], "elements": "O O O O O Si Si O Si Si Si O Si Si O O O Si O Si Si O O Si Si Si O O O O O Si O O O O O O O O Si O O O Si O O O O O O O O Si O O O Si Si O Si Si Si O Si O Si O O O O O Hf O O O Hf O Hf O O O O O O O Hf O O O Hf Hf O O O O Hf O O O O O O Hf Hf O Hf O Hf O O Hf O O Hf Hf O O Hf O Hf O Hf O Hf O Hf O O Hf O Hf O O Hf O O O O O O O Hf Hf O Pm O Pm Pm Pm O Pm Pm Ce O O O O O Ce O O O O O", "tags": "101011000000111100101101001100010011001110100001010111001011010010110110211222221212112212212221212111111112222111222112211211122212121221211211111111111111111111111", "positions_angstrom": [[9.344, 7.668, 9.981], [6.463, 9.793, 5.09], [9.809, 6.99, 12.768], [7.145, 3.904, 5.471], [5.737, 0.7, 13.699], [9.319, 0.855, 8.838], [5.062, 9.721, 5.928], [4.737, 3.018, 6.014], [2.286, 0.317, 6.008], [1.471, 7.931, 7.277], [6.609, 5.971, 8.364], [3.157, 4.156, 7.744], [2.209, 5.147, 11.87], [0.691, 7.772, 12.547], [1.277, 8.136, 8.861], [3.411, -0.023, 13.328], [5.326, 6.929, 7.989], [5.747, 4.28, 6.206], [3.66, 4.853, 12.526], [3.699, 2.698, 7.204], [0.086, 8.659, 9.871], [8.012, 8.986, 15.422], [3.79, 0.089, 5.372], [4.788, 0.227, 12.469], [8.681, 3.822, 6.039], [6.807, 9.943, 8.358], [10.06, 10.16, 9.598], [2.398, 5.207, 10.21], [4.597, 8.189, 5.819], [6.177, 4.528, 7.757], [0.676, 4.201, 8.383], [3.694, 1.452, 9.763], [8.748, 3.639, 7.659], [8.982, 10.395, 5.151], [3.912, 5.334, 15.188], [6.57, 6.055, 9.942], [1.889, 9.407, 6.72], [8.011, 6.479, 7.643], [9.69, 2.266, 9.608], [7.691, 0.756, 8.821], [2.164, 4.052, 9.068], [4.516, 2.015, 8.423], [1.814, 0.463, 15.241], [9.978, 0.842, 7.368], [9.97, 1.032, 5.752], [5.452, 10.163, 7.468], [8.366, 7.775, 5.328], [2.46, 2.597, 9.833], [2.732, 6.909, 7.025], [0.919, 8.705, 11.246], [0.962, 0.732, 5.144], [7.316, 6.392, 13.528], [3.287, -0.071, 9.547], [4.1, 4.229, 13.984], [9.45, 2.54, 5.392], [2.49, 1.681, 6.882], [9.093, 0.974, 15.681], [7.912, 9.303, 5.669], [7.146, 4.746, 13.78], [6.429, 9.012, 9.561], [9.066, 6.73, 6.383], [1.309, 9.444, 15.094], [4.341, 6.862, 6.68], [4.889, 5.607, 5.774], [9.022, 9.938, 16.135], [9.337, 5.275, 5.701], [9.702, 3.799, 8.943], [7.122, 5.017, 15.502], [0.046, 7.358, 6.713], [1.137, 3.987, 12.224], [9.288, 4.723, 10.172], [7.828, 9.237, 7.303], [9.652, 8.669, 21.97], [6.846, 7.132, 17.445], [6.958, 5.122, 19.2], [0.265, -0.081, 21.691], [6.984, 6.918, 23.061], [5.832, 1.669, 23.5], [4.393, 1.667, 21.981], [3.024, 8.66, 23.443], [9.34, 3.728, 17.703], [0.58, 5.169, 23.506], [8.365, 3.552, 14.026], [5.833, 5.172, 23.5], [2.532, 8.462, 15.482], [9.329, 1.634, 19.614], [6.985, 3.419, 23.066], [3.023, 5.164, 23.454], [5.696, 3.879, 13.836], [0.266, 3.417, 21.694], [9.65, 1.669, 21.973], [2.929, 6.923, 19.409], [2.987, -0.083, 21.495], [5.513, 3.417, 21.685], [3.024, 1.659, 23.459], [0.796, 8.94, 13.666], [9.651, 5.169, 21.969], [3.812, 1.626, 19.771], [0.581, 1.666, 23.51], [6.85, 2.903, 17.49], [9.44, 5.19, 19.826], [9.101, -0.467, 17.782], [9.412, 8.658, 19.887], [5.288, 1.661, 18.133], [0.247, 5.139, 18.096], [1.684, 8.584, 19.866], [2.582, 6.575, 16.124], [5.514, 6.915, 21.675], [4.396, 5.165, 21.98], [2.99, 6.905, 21.495], [8.272, 1.673, 23.438], [4.137, 0.013, 15.352], [7.506, 4.526, 12.077], [4.155, 5.251, 19.871], [1.733, 6.914, 23.08], [1.731, 3.414, 23.086], [8.24, 3.419, 21.481], [6.894, 8.616, 19.506], [8.004, 6.873, 19.305], [8.24, -0.077, 21.481], [6.981, -0.08, 23.064], [1.432, 3.315, 18.116], [2.865, -0.257, 19.397], [8.272, 8.67, 23.431], [2.947, 3.642, 19.396], [1.202, 0.029, 18.356], [7.848, -0.044, 19.419], [2.988, 3.407, 21.502], [0.582, 8.667, 23.508], [4.397, 8.665, 21.972], [6.713, 1.698, 19.709], [1.733, -0.085, 23.082], [1.67, 5.312, 19.543], [0.268, 6.92, 21.686], [8.013, 3.381, 19.254], [5.833, 8.669, 23.494], [8.272, 5.173, 23.433], [4.045, 6.853, 17.585], [8.243, 6.917, 21.479], [1.564, 7.195, 17.841], [9.482, 6.933, 17.842], [5.511, -0.081, 21.679], [0.252, 8.682, 18.421], [5.53, 8.683, 17.814], [3.925, -0.106, 17.681], [-0.003, 1.748, 17.496], [4.225, 3.421, 17.924], [8.488, 6.838, 15.562], [4.331, 8.525, 9.969], [5.686, 5.072, 17.25], [4.23, 8.652, 19.673], [7.064, 2.059, 15.217], [1.955, 1.711, 12.968], [8.073, 6.592, 11.365], [10.224, 1.575, 12.622], [6.532, -0.026, 17.827], [4.344, 1.438, 11.318], [3.231, 2.928, 14.246], [0.045, 9.143, 16.112], [9.378, 3.254, 12.068], [5.181, 9.01, 15.861], [0.883, 5.552, 16.106], [1.873, 6.641, 12.458], [5.119, 9.336, 11.781], [5.04, 1.577, 16.088]]}, "notes_on_the_results": {"known_limit": "Where our DFT code holds a lanthanide's 4f shell in the core, it uses pslibrary's PAW files with an added f projector. That projector was set by agreement with VASP, so a repeat in VASP isn't wholly independent. "}, "run_times": ["melt and quench of 2 cells with the learned potential PET-MAD, 64 runs (165 atoms): 2,588 to 6,067 s each on 4 vCPUs (AMD EPYC, Intel Xeon).", "r²SCAN relaxation in our DFT code, 128 runs (165 atoms): 529 to 2,604 s each on 16 vCPUs (AMD EPYC, Intel Xeon).", "HSE06 single point in our DFT code, 4 runs (165 atoms): 817 to 1,322 s each on 16 vCPUs (AMD EPYC, Intel Xeon)."]}